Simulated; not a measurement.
{"material": "amorphous SiO₂/largely crystalline HfO₂ with an oxide layer of 75% Nb and 25% Lu", "family": "dipole layers between amorphous silica and largely crystalline hafnia", "design": {"dopant": "Lu", "codopant": "Nb", "share": 75}, "added_cations_1e14_per_cm2": {"Lu": 1.81, "Nb": 5.44}, "method": "Learned potentials made this structure. NEP89 quenched the two films, and PET-MAD relaxed them, and then, with every mass set to 25 u, melted the middle of the stack at 5000 K, held it at 3200 K for 4.5 ps, cooled it to 1400 K in 9 ps and then to 100 K, and relaxed it. r²SCAN at 500 eV (PAW, Γ point, dipole correction) then relaxed it for up to 12 steps, towards 0.12 eV/Å. Atoms tagged 0 stayed where the potentials put them, and those tagged 2 moved as one body. The undoped stacks' and crystalline oxides' values were calculated beforehand in the DFT code, with the same PAW files. A threshold shift is the vacuum step of a blank, which is the same stack with a layer of HfO₂, less this stack's.", "check_against_measurements": "This method missed its check: for six elements, differences between mean shifts were 0.32 V off, where 0.25 was allowed and predicting no change gives 0.44. That supports a large change's direction, and not its size. The other quantities are unchecked. No measured shift was compared for Lu. No measured shift was compared for Nb.", "limits": "There is no silicon channel, gate metal or fixed charge, and the layer was put at the interface by hand. The potentials have no explicit long-range electrostatics. PET-MAD's energies favour large dipoles more than r²SCAN's do, so it probably exaggerates differences between layers. The slab's free faces can set its gap. The melt's height is fixed by an assumed volume for each oxide, which the added thickness mostly repeats.", "note": "This is one small glass. Its step scatters from glass to glass by 0.6 to 1.2 V, depending on the layer, so only the mean of many is a prediction. A state's shares are as the DFT code divides it among the atoms, and another division would give other shares.", "zero_of_the_shifts": "The blank only adds HfO₂ to HfO₂, which should shift nothing, yet its vacuum step lies 0.26 ± 0.05 V from that of the stack with no layer, for an unknown cause. So the zero of these shifts is unsure by about that much, and those from the blank were mostly more negative than the measured ones. This layer's mean shift is negative from the blank and positive from the stack with no layer, so the calculation doesn't show which way it moves a threshold.", "threshold_shift_of_all_cells_V": {"mean": -0.07, "standard_error": 0.066, "cells": 128, "mean_from_the_stack_with_no_layer": 0.194}, "r2SCAN": {"vacuum_step_hafnia_less_silica_eV": -1.576, "slab_gap_eV": 2.894, "highest_filled_state_shares": {"Si": 0.0, "O": 0.94, "Hf": 0.06, "Nb": 0.0, "Lu": 0.0}, "lowest_empty_state_shares": {"Si": 0.0, "O": 0.31, "Hf": 0.04, "Nb": 0.64, "Lu": 0.0}, "threshold_shift_V": 0.416, "largest_force_left_eV_per_angstrom": 0.056, "dopants": {"Lu": {"effective_coordination_number": 5.07, "oxygen_bond_angstrom": 2.21, "share_of_its_oxygens_on_Si": 0.55, "share_of_its_oxygens_on_Hf": 0.27}, "Nb": {"effective_coordination_number": 4.37, "oxygen_bond_angstrom": 1.91, "share_of_its_oxygens_on_Si": 0.36, "share_of_its_oxygens_on_Hf": 0.36}}, "Si_O_Si_bridges": 42, "oxygens_on_one_Si": 12, "O_O_bonds": 0}, "structure_from_the_learned_potentials": {"cell_angstrom": [10.5, 10.5, 30.0], "elements": "Si Si O O Si O Si O Si Si O O O O O O Si O O Si O O Si O O O O O Si O O O O Si O O Si Si O O Si O Si Si O O Si Si O O O O O O Si O O O O O O O Si O O Si O Si Si O O Si O O O O O O Hf O Hf O O O Hf O O O O O O O Hf O O Hf O O O Hf O Hf Hf Hf Hf O Hf O Hf Hf O Hf O O O O O Hf O O Hf Hf O O Hf Hf O O O O O O O O O Hf Hf O O O Hf O Hf Hf Nb O O O O O Lu Nb O O O Nb O O O O O Nb O O Nb Nb Lu O O O", "tags": "01010000111000011101111001001111111001100001110001010110001110011110111022211112211121111122122211112122122121122121211221212111121112221121111211111111111111111111111111", "positions_angstrom": [[4.026, 0.804, 6.201], [0.497, 6.79, 13.93], [7.85, 9.579, 5.355], [8.047, 5.839, 10.132], [6.425, 9.243, 6.113], [7.815, 1.216, 8.569], [9.622, 6.257, 6.03], [5.628, 2.714, 8.848], [6.533, 8.765, 10.674], [3.382, 2.732, 11.556], [1.138, 5.639, 12.999], [0.784, 2.546, 5.51], [5.471, 4.987, 5.562], [0.204, 5.222, 5.33], [9.85, 6.064, 7.649], [6.136, 7.57, 9.704], [7.017, 2.215, 9.594], [1.996, 9.484, 9.111], [6.724, 6.075, 7.622], [6.691, 6.141, 9.249], [10.491, 4.46, 9.792], [3.524, 3.644, 10.233], [1.38, 4.118, 13.514], [9.876, 7.841, 5.683], [8.093, 5.905, 5.521], [5.249, 9.738, 10.746], [2.8, 4.302, 5.45], [1.184, 4.244, 7.523], [8.376, 4.501, 11.028], [6.586, 1.799, 11.125], [1.407, 6.639, 8.929], [1.886, 3.156, 12.21], [6.869, 2.499, 13.906], [4.659, 3.977, 9.137], [5.584, 5.106, 9.794], [3.598, 0.368, 7.735], [8.024, 10.09, 8.479], [2.013, 8.835, 12.34], [1.801, 0.802, 13.85], [4.524, 2.376, 6.045], [1.084, 0.961, 5.814], [5.212, 10.276, 5.729], [9.383, 9.387, 5.925], [9.971, 9.771, 10.98], [8.178, 5.046, 14.85], [1.864, 1.755, 9.547], [1.238, 4.073, 5.911], [2.177, 0.593, 8.523], [4.113, 4.438, 7.702], [3.52, 1.127, 11.348], [6.049, 7.687, 5.714], [3.344, 6.405, 16.702], [2.629, 0.649, 5.333], [7.866, 9.471, 9.998], [5.965, 2.09, 12.614], [6.734, 9.429, 7.715], [9.28, 9.691, 7.53], [1.032, 0.646, 7.401], [8.191, 3.3, 9.909], [4.648, 3.067, 12.534], [2.13, 7.814, 11.117], [10.432, 10.447, 5.232], [4.257, 4.004, 6.145], [9.162, 9.514, 12.381], [7.345, 4.354, 12.294], [1.372, 8.084, 9.674], [9.782, 0.678, 10.295], [0.467, 5.274, 8.543], [4.427, 10.428, 11.952], [10.323, 8.454, 10.11], [3.477, 9.369, 12.721], [6.55, 6.152, 6.028], [5.518, 9.82, 23.956], [7.984, 8.401, 22.614], [2.968, 9.944, 24.069], [4.115, 3.682, 17.277], [6.858, 3.026, 20.26], [0.194, 1.23, 21.996], [2.687, 2.886, 18.636], [10.491, 9.972, 24.112], [9.82, 1.397, 23.759], [9.707, 6.373, 19.351], [0.181, 8.166, 22.007], [5.408, 8.267, 21.83], [9.587, 4.735, 23.626], [1.541, 6.624, 20.353], [9.632, 4.033, 12.036], [6.834, 7.49, 14.979], [4.332, 3.313, 19.856], [0.228, 4.859, 21.958], [3.08, 6.602, 23.997], [8.008, 4.549, 22.442], [2.186, 10.056, 18.466], [0.584, 3.06, 23.906], [8.453, 6.427, 24.087], [6.74, 10.006, 22.386], [6.877, 4.76, 18.018], [1.658, 4.909, 18.332], [5.467, 4.951, 21.989], [0.166, 4.604, 19.924], [5.548, 1.345, 22.15], [2.734, 6.71, 18.714], [4.223, 8.284, 23.508], [1.913, 3.056, 22.38], [5.536, 8.095, 19.763], [2.736, 8.311, 22.093], [1.624, 10.007, 22.463], [8.806, 9.569, 14.729], [4.275, 1.097, 23.76], [10.142, 0.837, 19.838], [1.659, 3.246, 20.354], [9.645, 8.076, 23.664], [0.393, 6.487, 23.968], [3.62, 8.607, 19.015], [2.813, 4.849, 22.153], [9.102, 1.44, 18.119], [5.801, 1.788, 24.768], [5.452, 1.514, 19.807], [9.095, 9.74, 20.418], [8.67, 3.007, 24.468], [6.949, 6.376, 22.57], [8.049, 3.094, 18.598], [8.059, 0.917, 23.038], [4.353, 1.731, 15.365], [4.342, 4.984, 23.662], [5.779, 4.797, 20.0], [4.456, 6.24, 19.592], [8.652, 6.863, 16.896], [1.272, 8.215, 13.669], [3.499, 3.061, 23.831], [9.472, 2.976, 20.109], [6.138, 10.08, 20.237], [6.141, 7.496, 17.799], [5.572, 6.813, 23.944], [2.753, 1.193, 22.239], [1.706, 6.511, 22.399], [10.426, 6.107, 17.291], [2.658, 10.139, 16.516], [6.031, 4.34, 24.448], [6.85, 6.586, 20.469], [10.23, 2.271, 16.64], [0.122, 0.644, 15.634], [10.4, 8.287, 19.845], [6.86, 2.854, 23.528], [3.778, 4.846, 15.907], [1.402, 9.933, 20.441], [8.396, 2.712, 15.908], [1.09, 7.644, 17.998], [6.389, 1.886, 18.032], [1.872, 2.626, 16.488], [0.221, 2.53, 10.582], [6.927, 6.38, 16.597], [1.167, 1.486, 18.51], [0.603, 6.344, 15.46], [0.929, 10.031, 11.935], [10.321, 0.138, 13.789], [6.88, 8.274, 12.183], [3.656, 1.029, 18.913], [5.605, 4.978, 15.557], [0.134, 3.574, 14.425], [9.533, 1.586, 13.196], [2.611, 1.157, 15.473], [5.452, 0.577, 13.02], [2.739, 4.248, 14.431], [8.034, 8.241, 13.711], [8.555, 3.678, 13.819], [6.14, 2.7, 16.038], [9.806, 4.15, 17.804], [9.435, 7.017, 13.493], [0.131, 9.761, 18.455]]}, "structure_after_r2SCAN": {"cell_angstrom": [10.5, 10.5, 30.0], "elements": "Si Si O O Si O Si O Si Si O O O O O O Si O O Si O O Si O O O O O Si O O O O Si O O Si Si O O Si O Si Si O O Si Si O O O O O O Si O O O O O O O Si O O Si O Si Si O O Si O O O O O O Hf O Hf O O O Hf O O O O O O O Hf O O Hf O O O Hf O Hf Hf Hf Hf O Hf O Hf Hf O Hf O O O O O Hf O O Hf Hf O O Hf Hf O O O O O O O O O Hf Hf O O O Hf O Hf Hf Nb O O O O O Lu Nb O O O Nb O O O O O Nb O O Nb Nb Lu O O O", "tags": "01010000111000011101111001001111111001100001110001010110001110011110111022211112211121111122122211112122122121122121211221212111121112221121111211111111111111111111111111", "positions_angstrom": [[4.026, 0.804, 6.201], [0.6, 6.772, 13.827], [7.85, 9.579, 5.355], [8.079, 5.859, 10.142], [6.425, 9.243, 6.113], [7.815, 1.216, 8.569], [9.622, 6.257, 6.03], [5.628, 2.714, 8.848], [6.595, 8.755, 10.656], [3.454, 2.72, 11.52], [1.217, 5.614, 12.89], [0.784, 2.546, 5.51], [5.471, 4.987, 5.562], [0.204, 5.222, 5.33], [9.85, 6.064, 7.649], [6.164, 7.564, 9.702], [7.03, 2.23, 9.576], [2.004, 9.482, 9.091], [6.724, 6.075, 7.622], [6.724, 6.138, 9.246], [10.487, 4.465, 9.794], [3.552, 3.669, 10.227], [1.482, 4.116, 13.458], [9.876, 7.841, 5.683], [8.093, 5.905, 5.521], [5.33, 9.75, 10.683], [2.8, 4.302, 5.45], [1.184, 4.244, 7.523], [8.431, 4.51, 11.008], [6.668, 1.774, 11.107], [1.45, 6.609, 8.88], [1.962, 3.13, 12.181], [6.994, 2.446, 13.851], [4.683, 3.993, 9.128], [5.624, 5.099, 9.795], [3.598, 0.368, 7.735], [8.024, 10.09, 8.479], [2.122, 8.805, 12.246], [1.967, 0.804, 13.713], [4.524, 2.376, 6.045], [1.084, 0.961, 5.814], [5.212, 10.276, 5.729], [9.383, 9.387, 5.925], [10.057, 9.742, 10.904], [8.284, 5.015, 14.847], [1.906, 1.764, 9.547], [1.238, 4.073, 5.911], [2.177, 0.593, 8.523], [4.113, 4.438, 7.702], [3.607, 1.12, 11.294], [6.049, 7.687, 5.714], [3.548, 6.385, 16.592], [2.629, 0.649, 5.333], [7.93, 9.449, 9.984], [6.039, 2.062, 12.586], [6.734, 9.429, 7.715], [9.28, 9.691, 7.53], [1.032, 0.646, 7.401], [8.191, 3.328, 9.883], [4.73, 3.046, 12.492], [2.23, 7.777, 11.033], [10.432, 10.447, 5.232], [4.257, 4.004, 6.145], [9.275, 9.519, 12.32], [7.421, 4.345, 12.3], [1.426, 8.051, 9.617], [9.869, 0.646, 10.219], [0.467, 5.274, 8.543], [4.511, 10.42, 11.893], [10.38, 8.392, 10.082], [3.578, 9.334, 12.643], [6.55, 6.152, 6.028], [5.749, 9.783, 23.83], [8.215, 8.364, 22.488], [3.199, 9.907, 23.943], [4.332, 3.665, 17.189], [7.073, 2.983, 20.134], [0.43, 1.202, 21.875], [2.912, 2.843, 18.527], [10.722, 9.934, 23.986], [10.051, 1.36, 23.634], [9.932, 6.329, 19.235], [0.409, 8.124, 21.886], [5.641, 8.222, 21.711], [9.818, 4.698, 23.501], [1.758, 6.588, 20.231], [9.69, 4.032, 12.022], [6.994, 7.49, 14.906], [4.543, 3.265, 19.759], [0.459, 4.821, 21.834], [3.31, 6.564, 23.871], [8.239, 4.512, 22.317], [2.42, 10.012, 18.33], [0.814, 3.023, 23.78], [8.684, 6.39, 23.961], [6.97, 9.968, 22.26], [7.057, 4.67, 17.86], [1.876, 4.864, 18.219], [5.704, 4.897, 21.863], [0.382, 4.559, 19.804], [5.778, 1.308, 22.025], [2.954, 6.676, 18.599], [4.454, 8.246, 23.382], [2.144, 3.019, 22.254], [5.758, 8.052, 19.635], [2.966, 8.273, 21.968], [1.855, 9.97, 22.337], [8.988, 9.578, 14.676], [4.506, 1.06, 23.634], [10.381, 0.803, 19.715], [1.869, 3.194, 20.235], [9.876, 8.039, 23.538], [0.624, 6.45, 23.842], [3.842, 8.566, 18.886], [3.044, 4.812, 22.027], [9.322, 1.389, 18.011], [6.031, 1.75, 24.642], [5.663, 1.468, 19.7], [9.33, 9.717, 20.303], [8.901, 2.97, 24.342], [7.18, 6.338, 22.444], [8.26, 3.031, 18.468], [8.289, 0.88, 22.912], [4.516, 1.769, 15.242], [4.573, 4.947, 23.536], [5.991, 4.752, 19.871], [4.657, 6.203, 19.509], [8.844, 6.806, 16.798], [1.379, 8.192, 13.572], [3.73, 3.024, 23.705], [9.681, 2.948, 19.992], [6.363, 10.035, 20.12], [6.355, 7.428, 17.7], [5.802, 6.776, 23.818], [2.984, 1.155, 22.113], [1.937, 6.474, 22.273], [10.626, 6.064, 17.188], [2.887, 10.138, 16.385], [6.262, 4.303, 24.322], [7.073, 6.532, 20.338], [10.436, 2.235, 16.525], [0.358, 0.605, 15.537], [10.627, 8.254, 19.722], [7.091, 2.817, 23.403], [3.931, 4.816, 15.801], [1.636, 9.895, 20.315], [8.556, 2.653, 15.847], [1.302, 7.599, 17.879], [6.593, 1.813, 17.934], [2.076, 2.613, 16.364], [0.257, 2.52, 10.587], [7.126, 6.329, 16.454], [1.386, 1.453, 18.371], [0.76, 6.329, 15.35], [1.037, 10.001, 11.841], [10.488, 0.131, 13.696], [6.96, 8.303, 12.168], [3.87, 0.987, 18.802], [5.74, 4.953, 15.419], [0.249, 3.571, 14.388], [9.703, 1.591, 13.114], [2.793, 1.149, 15.341], [5.526, 0.549, 12.982], [2.848, 4.26, 14.339], [8.177, 8.278, 13.648], [8.652, 3.656, 13.785], [6.295, 2.704, 15.994], [10.022, 4.101, 17.682], [9.532, 6.999, 13.423], [0.366, 9.726, 18.338]]}, "run_times": ["melt and quench of 2 cells with the learned potential PET-MAD, 64 runs (170 atoms): 2,197 to 5,024 s each on 4 vCPUs (AMD EPYC, Intel Xeon).", "r²SCAN relaxation, 128 runs (170 atoms): 110 to 1,292 s each on 16 vCPUs (AMD EPYC, Intel Xeon).", "HSE06 single point, 4 runs (170 atoms): 473 to 808 s each on 16 vCPUs (AMD EPYC, Intel Xeon)."]}